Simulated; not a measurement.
{"formula": "CsRbCd2F6", "space_group": "P4/mmm", "property": "effective masses", "method": {"name": "r²SCAN without spin–orbit coupling or phonons, as the bare bands' conductivity masses, averaged over each edge's carriers at 300 K", "program": "The DFT code and BoltzTraP2 26.3.1", "known_error": "In our tests against HSE06 with spin–orbit coupling, r²SCAN's mean masses were 8% off for the electrons of 12 semiconductors and 13% off for the holes of nine, which were mostly too light."}, "notes": ["A carrier's mass is the harmonic mean over directions.", "The distance to the next band is the least at one k-point, among the states within 0.1 eV of the edge.", "The remaining notes are on the crystal's structure and ground state.", "The gap of a halide in r²SCAN is typically 25 to 35% too narrow, by our tests."], "structure": {"cell": {"a": 4.445, "c": 8.887}, "sites": [["Cs", "1a", 0, 0, 0], ["Rb", "1b", 0, 0, 0.5], ["Cd", "2h", 0.5, 0.5, 0.252], ["F", "1c", 0.5, 0.5, 0], ["F", "1d", 0.5, 0.5, 0.5], ["F", "4i", 0, 0.5, 0.257]], "relaxed_in": "r²SCAN", "starting_structure": "a calculated one, made by putting other elements into a structure from the Materials Project or the Crystallography Open Database and relaxing it with the learned potential PET-OMat"}, "values": {"electron_mass_mₑ": 0.44, "electron_density_of_states_mass_mₑ": 0.44, "effective_density_of_conduction_states_at_300_K_per_cm3": 7.2e+18, "conduction_bottom_at": "Γ", "distance_to_the_next_conduction_band_eV": 2.15, "hole_mass_mₑ": 1.1, "hole_masses_by_direction_mₑ": {"in the ab plane": 1.2, "along c": 1.0}, "hole_density_of_states_mass_mₑ": 6.3, "effective_density_of_valence_states_at_300_K_per_cm3": 4e+20, "valence_top_at": "M", "distance_to_the_next_valence_band_eV": 0.0}, "ground_state": {"method": "r²SCAN", "program": "dft", "energy_above_hull_meV_per_atom": 0, "magnetic_order": "none"}, "run_times": {"this_property": ["r²SCAN single point with band energies, 2 runs (10 atoms, 75 k-points): 10 s (bands at 40 k-points) and 16 s (bands at 76 k-points) on 4 vCPUs (Intel Xeon).", "r²SCAN single point with band energies, 4 runs (10 atoms, 75 k-points): from 8 s (bands at 250 k-points) to 14 s (bands at 184 k-points) on 16 vCPUs, summing to 40 s.", "BoltzTraP2, band interpolation and Boltzmann transport (10 atoms, 4 bands, 510 irreducible k-points): 18 s on 4 vCPUs (AMD EPYC).", "Together these used 14 vCPU-minutes."]}}